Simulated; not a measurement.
{"formula": "HfTiSe4", "space_group": "C2/m", "property": "orbital make-up of the electronic states", "method": {"name": "r²SCAN+rVV10, with Löwdin's projections of the states", "program": "our DFT code", "known_error": "In our tests on 61 crystals, our DFT code and VASP agreed within 0.05 eV on a centre and 1 point on a share nine times in ten, but another choice of orbitals often changes a share by 10 to 60% of itself, and typically moves a centre by 0.1 eV, or by 0.3 for an early metal's d and 0.7 for a metal's p."}, "notes": ["Our DFT code projects the states on free atoms' orbitals, made orthogonal by Löwdin's method, and our own script averages over energy, so counts and shares are approximate.", "A shell's centre is the mean energy of the middle 80% of its filled states, over all its element's atoms, and its marks are the means around their 10% and 90% points. Its count includes its share of the bonds, so a formally empty shell has one too.", "Energies are from the valence-band top, and states are counted down to −17 eV. A shell may have gaps between its marks, so its centre is a mean and needn't be a level. Weight in a distant band can pull a mark far out, and the centre too.", "The shares of the highest filled and the lowest empty state are means over any states that are degenerate with them. Those within 0.3 eV can differ, since a flatter band nearby can outweigh that state.", "The rest of the states lies in shells that aren't named, such as most elements' outer s, or in no orbital, as between the atoms. Most metals' empty p shells aren't projected on, so their neighbours' counts and shares take in part of that weight.", "These states are calculated without spin–orbit coupling, which would split Hf 5d and Se 4p, and could mix or swap the make-up of the band edges."], "caution": "The crystal's structure or ground state is in some doubt; see the notes after the results.", "structure": {"cell": {"a": 13.824, "b": 3.657, "c": 6.335, "beta": 117.37}, "sites": [["Hf", "2a", 0, 0, 0], ["Ti", "2d", 0, 0.5, 0.5], ["Se", "4i", 0.1238, 0, 0.4668], ["Se", "4i", 0.3734, 0, 0.0491]], "relaxed_in": "r²SCAN+rVV10", "starting_structure": "a calculated one from the Alexandria database"}, "values": {"filled_shells": {"Hf 5d": {"electrons_per_atom": 2.7, "centre_eV": null, "lower_mark_eV": null, "upper_mark_eV": -1.8}, "Ti 3d": {"electrons_per_atom": 2.6, "centre_eV": -3.0, "lower_mark_eV": null, "upper_mark_eV": -1.6}, "Se 4p": {"electrons_per_atom": 4.5, "centre_eV": -2.93, "lower_mark_eV": -4.7, "upper_mark_eV": -1.3}}, "shares_within_0.3_eV_of_the_valence_band_top_percent": {"Se 4p": 91, "Ti 3d": 5, "Hf 5d": 2, "the rest": 2}, "shares_within_0.3_eV_of_the_conduction_band_bottom_percent": {"Ti 3d": 67, "Se 4p": 14, "Hf 5d": 14, "the rest": 5}, "shares_of_the_highest_filled_state_percent": {"Se 4p": 98, "the rest": 2}, "shares_of_the_lowest_empty_state_percent": {"Ti 3d": 75, "Hf 5d": 12, "Se 4p": 9, "the rest": 4}}, "ground_state": {"method": "r²SCAN+rVV10", "program": "our DFT code", "energy_above_hull_meV_per_atom": 16, "magnetic_order": "none"}, "notes_on_the_results": {"notes": ["Part of Hf 5d lies far down, among the s bands, which pull its lower mark down to −11.3 eV, and can pull its centre too, which comes out at −3.91 eV, so neither is given as a value.", "Part of Ti 3d lies far down, among the s bands, which pull its lower mark down to −6.9 eV, so that isn't given as a value.", "The remaining notes are on the crystal's structure and ground state.", "In r²SCAN+rVV10, a gap as narrow as this crystal's is often half the real one, or less.", "Spin–orbit coupling takes the ground state's density of states at the Fermi level from 0.00 to 0.05 per eV per atom."]}, "run_times": {"this_property": ["Our DFT code, r²SCAN+rVV10 single point with density of states (6 atoms, 700 k-points, 2,560-point k-mesh for the density of states): 39 s on 16 vCPUs (Intel Xeon)."]}}